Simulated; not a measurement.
{"series": "Responses to fields and strains: Hf0.5Zr0.5O2 with 2n Sm on cation sites and n anion vacancies, in a cell of 32 formula units, stress-free", "what_changes": "the number n", "about": "These values are gathered from the members' own records, and the series may have further members that aren't given here. A pair of members is compared in the methods that have both. The methods disagree on it if two put it in opposite orders, each by more than any stated margin, and it's otherwise too close to tell if one is within that margin. Signs are counted likewise. A percentage is null where the mean size is within the margin. Agreement between methods doesn't show that they're right.", "quantities": [{"quantity": "the polar phase's mean static permittivity", "methods_and_checks": ["DFT, for one domain at 0 K, from structures that the learned potential PET-MAD proposed. Each functional has its own relaxations. Against measurements, the static permittivity of stress-free cells in r²SCAN+rVV10 had errors of −31 to +145% (8 values) in HfO2 and its alloys and −11 to +27% (6 values) in ZrO2 and its alloys."], "members": [{"member": "n = 0 (Hf16Zr16O64)", "r²SCAN+rVV10": 22.9, "r²SCAN": 23.6, "PBEsol": 24.2, "LDA": 22.7, "HSE06": 22.7}, {"member": "n = 1 (Hf15Zr15Sm2O63)", "r²SCAN+rVV10": 23.3, "r²SCAN": 24.0, "PBEsol": 24.6, "LDA": 23.2, "HSE06": 23.1}, {"member": "n = 2 (Hf14Zr14Sm4O62)", "note": "In every method the polar cell lies 40 to 43% of the way from the pure phase to the tetragonal phase, so its piezoelectric constants can be far from an undistorted one's.", "r²SCAN+rVV10": 27.5, "r²SCAN": 28.2, "PBEsol": 29.4, "LDA": 30.6, "HSE06": 27.0}, {"member": "n = 3 (Hf13Zr13Sm6O61)", "note": "In every method the polar cell lies 31 to 33% of the way from the pure phase to the antipolar phase, so its piezoelectric constants can be far from an undistorted one's. Of two searches for the stress-free polar phase, before any neutral vacancy was added, the less distorted cell was kept, which lay 33% of the way to another phase or variant. The other, at 38%, was 26 meV per formula unit lower in r²SCAN+rVV10.", "r²SCAN+rVV10": 26.8, "r²SCAN": 26.2, "PBEsol": 27.2, "HSE06": 24.9}], "agreement": {"margin": 0.3, "all methods": {"on_each_member's_sign": {"agree": 4, "disagree": 0}, "on_each_pair's_order": {"agree": 6, "disagree": 0}}, "r²SCAN against r²SCAN+rVV10": {"on_each_member's_sign": {"agree": 4, "disagree": 0}, "on_each_pair's_order": {"agree": 6, "disagree": 0}, "mean_difference": 0.375, "mean_absolute_difference_as_percent_of_the_mean_size": 2.7, "mean_absolute_difference_in_changes_between_members_as_percent_of_their_mean_size": 22.5}, "PBEsol against r²SCAN+rVV10": {"on_each_member's_sign": {"agree": 4, "disagree": 0}, "on_each_pair's_order": {"agree": 6, "disagree": 0}, "mean_difference": 1.22, "mean_absolute_difference_as_percent_of_the_mean_size": 4.9, "mean_absolute_difference_in_changes_between_members_as_percent_of_their_mean_size": 26.0}, "HSE06 against r²SCAN+rVV10": {"on_each_member's_sign": {"agree": 4, "disagree": 0}, "on_each_pair's_order": {"agree": 6, "disagree": 0}, "mean_difference": -0.7, "mean_absolute_difference_as_percent_of_the_mean_size": 2.8, "mean_absolute_difference_in_changes_between_members_as_percent_of_their_mean_size": 31.2}, "LDA against r²SCAN+rVV10": {"on_each_member's_sign": {"agree": 3, "disagree": 0}, "on_each_pair's_order": {"agree": 3, "disagree": 0}, "mean_difference": 0.933, "mean_absolute_difference_as_percent_of_the_mean_size": 4.6, "mean_absolute_difference_in_changes_between_members_as_percent_of_their_mean_size": 71.7}}}, {"quantity": "the polar phase's e33, in C/m²", "methods_and_checks": ["DFT, for one domain at 0 K, from structures that the learned potential PET-MAD proposed. Each functional has its own relaxations. Signs are for an axis along the polarisation, as counted from the fluorite structure. This quantity wasn't checked against measurements in HfO2 or ZrO2."], "members": [{"member": "n = 0 (Hf16Zr16O64)", "r²SCAN+rVV10": -1.52, "r²SCAN": -1.37, "PBEsol": -1.44, "LDA": -1.61, "HSE06": -1.35}, {"member": "n = 1 (Hf15Zr15Sm2O63)", "r²SCAN+rVV10": -1.57, "r²SCAN": -1.39, "PBEsol": -1.46, "LDA": -1.67, "HSE06": -1.32}, {"member": "n = 2 (Hf14Zr14Sm4O62)", "note": "In every method the polar cell lies 40 to 43% of the way from the pure phase to the tetragonal phase, so its piezoelectric constants can be far from an undistorted one's.", "r²SCAN": 0.06, "PBEsol": 0.3, "LDA": 0.92, "HSE06": 0.1}, {"member": "n = 3 (Hf13Zr13Sm6O61)", "note": "In every method the polar cell lies 31 to 33% of the way from the pure phase to the antipolar phase, so its piezoelectric constants can be far from an undistorted one's. Of two searches for the stress-free polar phase, before any neutral vacancy was added, the less distorted cell was kept, which lay 33% of the way to another phase or variant. The other, at 38%, was 26 meV per formula unit lower in r²SCAN+rVV10.", "r²SCAN": -0.6, "PBEsol": -0.57, "HSE06": -0.53}]}, {"quantity": "the polar phase's d33 with its plane clamped, in pm/V", "methods_and_checks": ["DFT, for one domain at 0 K, from structures that the learned potential PET-MAD proposed. Each functional has its own relaxations. Signs are for an axis along the polarisation, as counted from the fluorite structure. This quantity wasn't checked against measurements in HfO2 or ZrO2."], "members": [{"member": "n = 0 (Hf16Zr16O64)", "r²SCAN+rVV10": -3.88, "r²SCAN": -3.48, "PBEsol": -3.82, "LDA": -4.16, "HSE06": -3.32}, {"member": "n = 1 (Hf15Zr15Sm2O63)", "r²SCAN+rVV10": -4.37, "r²SCAN": -3.8, "PBEsol": -4.15, "LDA": -4.62, "HSE06": -3.48}, {"member": "n = 2 (Hf14Zr14Sm4O62)", "note": "In every method the polar cell lies 40 to 43% of the way from the pure phase to the tetragonal phase, so its piezoelectric constants can be far from an undistorted one's.", "r²SCAN": 0.15, "PBEsol": 0.82, "LDA": 2.72, "HSE06": 0.25}, {"member": "n = 3 (Hf13Zr13Sm6O61)", "note": "In every method the polar cell lies 31 to 33% of the way from the pure phase to the antipolar phase, so its piezoelectric constants can be far from an undistorted one's. Of two searches for the stress-free polar phase, before any neutral vacancy was added, the less distorted cell was kept, which lay 33% of the way to another phase or variant. The other, at 38%, was 26 meV per formula unit lower in r²SCAN+rVV10.", "r²SCAN": -1.65, "PBEsol": -1.6, "HSE06": -1.39}]}, {"quantity": "the tetragonal phase's mean static permittivity", "methods_and_checks": ["DFT, for one domain at 0 K, from structures that the learned potential PET-MAD proposed. Each functional has its own relaxations. Against measurements, the static permittivity of stress-free cells in r²SCAN+rVV10 had errors of −31 to +145% (8 values) in HfO2 and its alloys and −11 to +27% (6 values) in ZrO2 and its alloys."], "members": [{"member": "n = 0 (Hf16Zr16O64)", "r²SCAN+rVV10": 60.2, "r²SCAN": 77.3, "PBEsol": 63.4, "LDA": 46.2, "HSE06": 62.9}, {"member": "n = 1 (Hf15Zr15Sm2O63)", "note": "In r²SCAN+rVV10, r²SCAN, PBEsol and HSE06 the tetragonal cell has distorted with the cell's own period, and only 50 to 57% of the Hf and Zr that could have eight bonds keep them. That can halve its permittivity. The other methods are in a less distorted form.", "r²SCAN+rVV10": 36.8, "r²SCAN": 38.2, "PBEsol": 38.6, "LDA": 43.1, "HSE06": 35.4}, {"member": "n = 2 (Hf14Zr14Sm4O62)", "note": "In r²SCAN+rVV10 it's nearer to the cubic phase than to the tetragonal one. In every method the tetragonal cell has distorted with the cell's own period, and only 62% of the Hf and Zr that could have eight bonds keep them. That can halve its permittivity.", "r²SCAN+rVV10": 30.3, "r²SCAN": 33.3, "PBEsol": 32.7, "LDA": 28.7, "HSE06": 30.0}, {"member": "n = 3 (Hf13Zr13Sm6O61)", "note": "In r²SCAN+rVV10 it's nearer to the cubic phase than to the tetragonal one. In every method the tetragonal cell has distorted with the cell's own period, and only 31 to 43% of the Hf and Zr that could have eight bonds keep them. That can halve its permittivity.", "r²SCAN+rVV10": 29.0, "r²SCAN": 32.6, "PBEsol": 29.7, "LDA": 26.7, "HSE06": 30.9}], "agreement": {"margin": 0.5, "all methods": {"on_each_member's_sign": {"agree": 4, "disagree": 0}, "on_each_pair's_order": {"agree": 5, "disagree": 1}}, "r²SCAN against r²SCAN+rVV10": {"on_each_member's_sign": {"agree": 4, "disagree": 0}, "on_each_pair's_order": {"agree": 6, "disagree": 0}, "mean_difference": 6.27, "mean_absolute_difference_as_percent_of_the_mean_size": 16.1, "mean_absolute_difference_in_changes_between_members_as_percent_of_their_mean_size": 47.7}, "PBEsol against r²SCAN+rVV10": {"on_each_member's_sign": {"agree": 4, "disagree": 0}, "on_each_pair's_order": {"agree": 6, "disagree": 0}, "mean_difference": 2.03, "mean_absolute_difference_as_percent_of_the_mean_size": 5.2, "mean_absolute_difference_in_changes_between_members_as_percent_of_their_mean_size": 8.1}, "LDA against r²SCAN+rVV10": {"on_each_member's_sign": {"agree": 4, "disagree": 0}, "on_each_pair's_order": {"agree": 6, "disagree": 0}, "mean_difference": -2.9, "mean_absolute_difference_as_percent_of_the_mean_size": 15.5, "mean_absolute_difference_in_changes_between_members_as_percent_of_their_mean_size": 61.5}, "HSE06 against r²SCAN+rVV10": {"on_each_member's_sign": {"agree": 4, "disagree": 0}, "on_each_pair's_order": {"agree": 5, "disagree": 1}, "mean_difference": 0.725, "mean_absolute_difference_as_percent_of_the_mean_size": 4.0, "mean_absolute_difference_in_changes_between_members_as_percent_of_their_mean_size": 14.5}}}, {"quantity": "the monoclinic phase's mean static permittivity", "methods_and_checks": ["DFT, for one domain at 0 K, from structures that the learned potential PET-MAD proposed. Each functional has its own relaxations. Against measurements, the static permittivity of stress-free cells in r²SCAN+rVV10 had errors of −31 to +145% (8 values) in HfO2 and its alloys and −11 to +27% (6 values) in ZrO2 and its alloys."], "members": [{"member": "n = 0 (Hf16Zr16O64)", "r²SCAN+rVV10": 18.5, "r²SCAN": 18.8, "PBEsol": 19.4, "LDA": 18.5, "HSE06": 18.1}, {"member": "n = 1 (Hf15Zr15Sm2O63)", "r²SCAN+rVV10": 18.4, "r²SCAN": 18.8, "PBEsol": 19.3, "LDA": 18.3, "HSE06": 18.1}, {"member": "n = 2 (Hf14Zr14Sm4O62)", "r²SCAN+rVV10": 18.6, "r²SCAN": 19.1, "PBEsol": 19.5, "LDA": 18.4, "HSE06": 18.4}, {"member": "n = 3 (Hf13Zr13Sm6O61)", "r²SCAN+rVV10": 18.3, "r²SCAN": 18.8, "PBEsol": 19.1, "LDA": 18.0, "HSE06": 18.1}], "agreement": {"margin": 0.2, "all methods": {"on_each_member's_sign": {"agree": 4, "disagree": 0}, "on_each_pair's_order": {"agree": 1, "disagree": 0, "too_close_to_tell": 5}}, "r²SCAN against r²SCAN+rVV10": {"on_each_member's_sign": {"agree": 4, "disagree": 0}, "on_each_pair's_order": {"agree": 1, "disagree": 0, "too_close_to_tell": 5}, "mean_difference": 0.425, "mean_absolute_difference_as_percent_of_the_mean_size": 2.3, "mean_absolute_difference_in_changes_between_members_as_percent_of_their_mean_size": null}, "PBEsol against r²SCAN+rVV10": {"on_each_member's_sign": {"agree": 4, "disagree": 0}, "on_each_pair's_order": {"agree": 1, "disagree": 0, "too_close_to_tell": 5}, "mean_difference": 0.875, "mean_absolute_difference_as_percent_of_the_mean_size": 4.7, "mean_absolute_difference_in_changes_between_members_as_percent_of_their_mean_size": null}, "LDA against r²SCAN+rVV10": {"on_each_member's_sign": {"agree": 4, "disagree": 0}, "on_each_pair's_order": {"agree": 1, "disagree": 0, "too_close_to_tell": 5}, "mean_difference": -0.15, "mean_absolute_difference_as_percent_of_the_mean_size": 0.8, "mean_absolute_difference_in_changes_between_members_as_percent_of_their_mean_size": null}, "HSE06 against r²SCAN+rVV10": {"on_each_member's_sign": {"agree": 4, "disagree": 0}, "on_each_pair's_order": {"agree": 1, "disagree": 0, "too_close_to_tell": 5}, "mean_difference": -0.275, "mean_absolute_difference_as_percent_of_the_mean_size": 1.5, "mean_absolute_difference_in_changes_between_members_as_percent_of_their_mean_size": null}}}]}